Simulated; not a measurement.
{"material": "NbN on AlGaN₂(10-10)", "family": "contacts to nitride semiconductors", "design": {"semiconductor": "AlGaN2", "face": "(10-10)", "contact": "NbN"}, "name": "NbN on AlGaN₂(10-10)", "semiconductor": "AlGaN2", "semiconductor_face": "(10-10)", "contact": "NbN", "contact_structure": "rock salt", "contact_space_group": "Fm-3m", "spin": "none, so any magnetic order is left out", "terminating_element": null, "segregated_element": null, "method": "Periodic cells of alternating semiconductor and contact, each with two interfaces and its own orientation of the contact, which takes the strain. The learned potential PET-MAD chose each cell's endings and arrangement. Our DFT code then relaxed all but the semiconductor's middle in r²SCAN (PAW, 480 eV). A barrier joins r²SCAN's Fermi level to the bulk's HSE06 band edges through the electrostatic potential in that middle, with spin–orbit coupling in the valence edge. It is the named face's, and the interface energy is the mean of that face's and the opposite one's. The interface energy is against the bulk semiconductor and a bulk supercell of the strained contact that is free to distort, at the chemical potentials given, which are in the middle of any range that is left free, and against the pure element for any added atoms. That supercell has the area in which the cell was searched, and is at least 8 Å thick. The interface energy with no reservoir has each cell at the potentials that favour it least, of those that the two crystals allow with the difference between the two mixed elements held as given. A relaxation has settled once its forces are under 0.12 eV/Å and the next step promises under 0.03 eV, or once they are under 0.35 eV/Å and two steps have gained under 0.03 eV.", "check_against_measurements": {"summary": "This method failed its comparison with measurements on such contacts. Against published electron barriers of 13 contacts on GaN and AlN, it was 1.16 eV off (root mean square), though studies of n-type and p-type layers differ by more than that among themselves. Within one study, the difference between two contacts was 1.00 eV off, which is worse than the 0.42 eV of predicting none. AlGaN₂, BN, most compounds and interface energies are unchecked. That comparison came before the search was made to favour stoichiometric faces, and a rerun of most of its cases was still worse than predicting none. The calculated gaps of GaN and AlN are 3.15 and 5.61 eV, against a measured 3.43 (Liu et al., MRS Proceedings) and 6.02 (Physical Review B 82, 075208, 2010). So these values are this method's, and aren't known to be a real contact's.", "properties": {}}, "notes": ["this face is nonpolar, but the ordered crystal's two sides differ, so the barrier is one side's, and is rough, as the potential's slope in the semiconductor's middle is followed in a straight line to the face", "every interface is clean and at 0 K; the search lets the outer 3 to 4 Å of each crystal mix, which for a reactive metal can take up most or all of the contact, as that may be only 11 Å thick", "the search is short and can miss the lowest arrangement, and the barriers have no image lowering or band bending", "the k-mesh is shifted to leave out the zone's centre, so states at a band's very edge aren't sampled; a negative barrier means that the Fermi level lies in the band, and its size is rough", "VASP supplied the band edges' small steps from the k-mesh to the true extrema, and the spin–orbit shift", "the two mixed elements' chemical potentials differ as the energies of formation of AlN and GaN do, or as nearly as the contact allows", "AlGaN₂ is an ordered crystal, which stands for the alloy with equal parts"], "caution": "Some of these results are doubtful; see the notes after them.", "electron_barrier_eV": 1.74, "hole_barrier_eV": 2.44, "hse06_band_gap_eV": 4.18, "interface_energy_J_per_m2": 0.86, "interface_energy_with_no_reservoir_J_per_m2": 1.19, "values_are": "means over the cells", "cells_without_a_result": 0, "barrier_standard_error_eV": 0.32, "barrier_standard_error_is": "from these cells' scatter", "chemical_potentials_against_the_elements_eV": {"Al": -2.6, "Ga": -0.65, "N": -0.65, "Nb": -1.57}, "cells": [{"contact_face": "(311)", "contact_strains_percent": [0.9, -1.5], "area_angstrom2": 64.1, "formula": "Al35Ga35N112Nb38", "electron_barrier_eV": 1.42, "hole_barrier_eV": 2.77, "interface_energy_J_per_m2": 0.89, "rough_electron_barrier_at_the_opposite_face_eV": 1.23, "k_mesh": [4, 4, 1], "largest_force_eV_per_angstrom": 0.133, "relaxation_settled": true, "thickest_mixed_layer_angstrom": 0.0, "contact_atoms": 78, "contact_atoms_over_3.6_angstrom_from_the_semiconductors": 49, "structure_from_the_learned_potential": {"lattice_angstrom": [[6.291, 0.0, 0.0], [0.0, 10.195, 0.0], [-3.077, -2.163, 37.713]], "species": ["N", "N", "N", "N", "Nb", "Nb", "Nb", "Nb", "N", "N", "N", "N", "Nb", "Nb", "Nb", "Nb", "N", "N", "N", "N", "N", "N", "N", "N", "Nb", "Al", "Al", "Al", "Ga", "Ga", "Ga", "Ga", "N", "N", "N", "N", "N", "N", "N", "N", "Al", "Al", "Al", "Al", "N", "N", "N", "Ga", "Ga", "Ga", "N", "Ga", "Al", "N", "Al", "N", "Al", "N", "Al", "N", "Ga", "N", "Ga", "N", "Ga", "N", "Ga", "N", "Al", "N", "Al", "N", "Al", "N", "Al", "N", "Ga", "N", "Ga", "N", "Ga", "N", "Ga", "N", "Al", "N", "Al", "N", "Al", "N", "Al", "N", "Ga", "N", "Ga", "N", "Ga", "N", "Ga", "N", "Al", "N", "Al", "N", "Al", "N", "Al", "N", "Ga", "N", "Ga", "N", "Ga", "N", "Ga", "N", "Al", "N", "Al", "N", "Al", "N", "Al", "N", "Ga", "N", "Ga", "N", "Ga", "N", "Ga", "N", "Al", "Al", "Al", "Al", "N", "N", "N", "N", "Ga", "Ga", "N", "Ga", "N", "Ga", "N", "N", "N", "Al", "N", "N", "N", "Al", "Al", "Al", "N", "N", "Ga", "Ga", "N", "N", "Ga", "Nb", "N", "N", "N", "N", "Nb", "Nb", "Nb", "Nb", "N", "N", "N", "N", "Nb", "Nb", "Nb", "Nb", "N", "N", "N", "N", "Nb", "Nb", "Nb", "Nb", "N", "N", "N", "N", "Nb", "Nb", "Nb", "Nb", "N", "N", "N", "N", "Nb", "Nb", "Nb", "Nb", "N", "N", "N", "N", "Nb", "Nb", "Nb", "Nb", "N", "N", "N", "N", "Nb", "Nb", "Nb", "Nb"], "cartesian_positions_angstrom": [[2.342, 4.723, -15.612], [5.518, 4.629, -15.571], [4.018, 9.818, -15.58], [0.834, 9.716, -15.551], [3.974, 6.174, -14.928], [0.747, 6.129, -14.817], [2.391, 1.027, -14.822], [5.576, 1.036, -14.799], [0.868, 2.214, -14.067], [2.328, 7.356, -14.192], [5.478, 7.347, -14.08], [4.012, 2.243, -14.113], [2.428, 3.612, -13.743], [5.658, 3.594, -13.632], [3.874, 8.718, -13.65], [0.722, 8.695, -13.582], [3.97, 5.048, -13.168], [5.525, 10.113, -13.101], [2.376, 10.097, -13.101], [0.866, 5.036, -13.065], [0.219, 8.304, -11.451], [3.356, 8.23, -11.459], [6.085, 3.195, -11.435], [2.943, 3.229, -11.384], [3.285, 5.125, -11.364], [6.138, 10.18, -11.315], [0.169, 5.048, -11.319], [2.988, 10.138, -11.318], [4.91, 7.701, -10.508], [1.727, 7.692, -10.49], [1.375, 2.51, -10.489], [4.599, 2.509, -10.473], [4.564, 0.579, -10.428], [1.434, 0.584, -10.426], [4.913, 5.699, -10.392], [1.635, 5.727, -10.358], [4.778, 8.301, -8.672], [1.517, 3.203, -8.671], [1.628, 8.308, -8.663], [4.669, 3.202, -8.66], [4.672, 10.196, -8.604], [1.53, 10.202, -8.603], [1.595, 5.091, -8.554], [4.768, 5.085, -8.552], [3.181, 5.676, -7.713], [6.249, 0.577, -7.718], [3.106, 0.578, -7.715], [3.193, 7.648, -7.731], [0.046, 7.648, -7.725], [3.1, 2.539, -7.728], [0.032, 5.679, -7.688], [6.251, 2.537, -7.718], [3.141, 0.006, -5.889], [3.154, 8.306, -5.922], [3.151, 5.104, -5.88], [3.138, 3.212, -5.922], [-0.005, 0.007, -5.889], [0.007, 8.309, -5.918], [0.004, 5.103, -5.871], [-0.007, 3.212, -5.917], [1.573, 7.647, -4.994], [1.573, 5.681, -4.994], [1.573, 2.55, -4.994], [1.573, 0.584, -4.994], [4.718, 7.647, -4.994], [4.718, 5.681, -4.994], [4.718, 2.55, -4.994], [4.718, 0.584, -4.994], [4.718, 0.012, -3.178], [4.718, 8.314, -3.178], [4.718, 5.109, -3.178], [4.718, 3.217, -3.178], [1.573, 0.012, -3.178], [1.573, 8.314, -3.178], [1.573, 5.109, -3.178], [1.573, 3.217, -3.178], [3.145, 7.647, -2.27], [3.145, 5.681, -2.27], [3.145, 2.55, -2.27], [3.145, 0.584, -2.27], [0.0, 7.647, -2.27], [0.0, 5.681, -2.27], [0.0, 2.55, -2.27], [0.0, 0.584, -2.27], [0.0, 0.012, -0.454], [0.0, 8.314, -0.454], [0.0, 5.109, -0.454], [0.0, 3.217, -0.454], [3.145, 0.012, -0.454], [3.145, 8.314, -0.454], [3.145, 5.109, -0.454], [3.145, 3.217, -0.454], [4.718, 7.647, 0.454], [4.718, 5.681, 0.454], [4.718, 2.55, 0.454], [4.718, 0.584, 0.454], [1.573, 7.647, 0.454], [1.573, 5.681, 0.454], [1.573, 2.55, 0.454], [1.573, 0.584, 0.454], [1.573, 0.012, 2.27], [1.573, 8.314, 2.27], [1.573, 5.109, 2.27], [1.573, 3.217, 2.27], [4.718, 0.012, 2.27], [4.718, 8.314, 2.27], [4.718, 5.109, 2.27], [4.718, 3.217, 2.27], [0.0, 7.647, 3.178], [0.0, 5.681, 3.178], [0.0, 2.55, 3.178], [0.0, 0.584, 3.178], [3.145, 7.647, 3.178], [3.145, 5.681, 3.178], [3.145, 2.55, 3.178], [3.145, 0.584, 3.178], [3.145, 0.012, 4.994], [3.145, 8.314, 4.994], [3.145, 5.109, 4.994], [3.145, 3.217, 4.994], [0.0, 0.012, 4.994], [0.0, 8.314, 4.994], [0.0, 5.109, 4.994], [0.0, 3.217, 4.994], [1.569, 7.647, 5.89], [1.566, 5.682, 5.914], [1.577, 2.551, 5.88], [1.58, 0.588, 5.912], [4.714, 7.647, 5.89], [4.711, 5.682, 5.914], [4.721, 2.551, 5.882], [4.724, 0.589, 5.912], [4.756, 10.194, 7.709], [1.612, 10.196, 7.712], [4.685, 5.116, 7.722], [1.538, 5.117, 7.722], [1.602, 3.219, 7.713], [1.543, 8.31, 7.718], [4.686, 8.309, 7.719], [4.738, 3.218, 7.719], [0.032, 2.537, 8.568], [3.178, 2.529, 8.572], [0.054, 0.582, 8.633], [6.252, 7.649, 8.616], [3.203, 0.581, 8.645], [3.104, 7.655, 8.62], [6.24, 5.686, 8.649], [3.096, 5.683, 8.651], [0.11, 3.244, 10.384], [0.11, 10.202, 10.435], [6.176, 8.319, 10.433], [3.028, 8.325, 10.441], [3.249, 3.217, 10.447], [3.305, 10.205, 10.455], [6.163, 5.173, 10.47], [3.03, 5.198, 10.47], [1.778, 0.676, 11.364], [4.917, 0.63, 11.39], [4.576, 7.674, 11.392], [1.43, 7.684, 11.401], [4.551, 5.714, 11.404], [1.406, 5.694, 11.415], [4.898, 2.558, 11.427], [1.701, 2.636, 11.482], [5.601, 3.502, 12.989], [0.884, 8.663, 13.024], [4.048, 8.635, 13.037], [2.469, 3.557, 13.062], [4.161, 4.956, 13.511], [5.457, 10.014, 13.492], [0.97, 4.978, 13.54], [2.349, 10.034, 13.586], [5.66, 6.319, 13.984], [0.806, 1.186, 14.046], [2.515, 6.324, 14.058], [3.983, 1.222, 14.052], [0.86, 7.528, 14.755], [4.089, 7.5, 14.795], [5.609, 2.42, 14.786], [2.415, 2.397, 14.827], [2.457, 8.923, 15.506], [5.619, 9.029, 15.481], [4.044, 3.833, 15.522], [0.866, 3.901, 15.494], [2.536, 5.302, 16.016], [5.569, 5.389, 16.021], [3.947, 0.222, 16.016], [0.958, 0.29, 16.081], [5.527, 1.495, 16.79], [2.528, 1.616, 16.935], [0.976, 6.607, 16.773], [3.968, 6.675, 16.919], [4.12, 2.994, 17.622], [0.804, 2.881, 17.469], [5.672, 7.966, 17.442], [2.383, 8.094, 17.614], [0.738, 9.508, 18.077], [4.109, 9.435, 18.084], [2.386, 4.339, 18.1], [5.734, 4.446, 18.05], [5.58, 0.8, 18.805], [2.42, 0.475, 18.817], [0.91, 5.908, 18.803], [4.063, 5.572, 18.839], [2.59, 7.038, 19.563], [5.516, 7.16, 19.515], [3.903, 1.929, 19.575], [0.966, 2.041, 19.541], [0.967, 8.48, 20.033], [3.939, 8.601, 20.147], [2.549, 3.501, 20.168], [5.522, 3.392, 20.009], [4.123, 4.879, 20.872], [0.844, 4.774, 20.679], [5.642, 9.874, 20.726], [2.376, 9.967, 20.861], [2.414, 6.094, 21.579], [5.726, 6.186, 21.553], [4.061, 1.001, 21.598], [0.805, 1.063, 21.594]]}, "structure_relaxed_in_r2scan": {"lattice_angstrom": [[6.291, 0.0, 0.0], [0.0, 10.195, 0.0], [-3.021, -2.157, 37.734]], "species": ["N", "N", "N", "N", "Nb", "Nb", "Nb", "Nb", "N", "N", "N", "N", "Nb", "Nb", "Nb", "Nb", "N", "N", "N", "N", "N", "N", "N", "N", "Nb", "Al", "Al", "Al", "Ga", "Ga", "Ga", "Ga", "N", "N", "N", "N", "N", "N", "N", "N", "Al", "Al", "Al", "Al", "N", "N", "N", "Ga", "Ga", "Ga", "N", "Ga", "Al", "N", "Al", "N", "Al", "N", "Al", "N", "Ga", "N", "Ga", "N", "Ga", "N", "Ga", "N", "Al", "N", "Al", "N", "Al", "N", "Al", "N", "Ga", "N", "Ga", "N", "Ga", "N", "Ga", "N", "Al", "N", "Al", "N", "Al", "N", "Al", "N", "Ga", "N", "Ga", "N", "Ga", "N", "Ga", "N", "Al", "N", "Al", "N", "Al", "N", "Al", "N", "Ga", "N", "Ga", "N", "Ga", "N", "Ga", "N", "Al", "N", "Al", "N", "Al", "N", "Al", "N", "Ga", "N", "Ga", "N", "Ga", "N", "Ga", "N", "Al", "Al", "Al", "Al", "N", "N", "N", "N", "Ga", "Ga", "N", "Ga", "N", "Ga", "N", "N", "N", "Al", "N", "N", "N", "Al", "Al", "Al", "N", "N", "Ga", "Ga", "N", "N", "Ga", "Nb", "N", "N", "N", "N", "Nb", "Nb", "Nb", "Nb", "N", "N", "N", "N", "Nb", "Nb", "Nb", "Nb", "N", "N", "N", "N", "Nb", "Nb", "Nb", "Nb", "N", "N", "N", "N", "Nb", "Nb", "Nb", "Nb", "N", "N", "N", "N", "Nb", "Nb", "Nb", "Nb", "N", "N", "N", "N", "Nb", "Nb", "Nb", "Nb", "N", "N", "N", "N", "Nb", "Nb", "Nb", "Nb"], "cartesian_positions_angstrom": [[2.377, 4.75, -15.629], [5.557, 4.677, -15.562], [4.032, 9.826, -15.594], [0.855, 9.755, -15.544], [3.971, 6.191, -14.928], [0.838, 6.207, -14.828], [2.413, 1.039, -14.823], [5.553, 1.056, -14.813], [0.883, 2.241, -14.103], [2.379, 7.364, -14.103], [5.495, 7.365, -14.087], [4.02, 2.285, -14.126], [2.442, 3.63, -13.793], [5.685, 3.628, -13.701], [3.905, 8.724, -13.697], [0.753, 8.706, -13.655], [3.99, 5.053, -13.177], [5.561, 10.147, -13.123], [2.43, 10.138, -13.114], [0.888, 5.052, -13.071], [0.2, 8.328, -11.424], [3.337, 8.246, -11.414], [6.119, 3.214, -11.421], [2.979, 3.269, -11.335], [3.261, 5.16, -11.41], [6.145, 10.19, -11.342], [0.159, 5.066, -11.333], [3.0, 10.139, -11.33], [4.906, 7.71, -10.515], [1.707, 7.703, -10.493], [1.393, 2.53, -10.503], [4.624, 2.527, -10.488], [4.572, 0.594, -10.43], [1.443, 0.6, -10.429], [4.887, 5.7, -10.397], [1.608, 5.742, -10.35], [4.774, 8.305, -8.652], [1.522, 3.208, -8.654], [1.621, 8.317, -8.64], [4.678, 3.207, -8.645], [4.675, 10.204, -8.623], [1.532, 10.211, -8.621], [1.592, 5.098, -8.571], [4.76, 5.092, -8.575], [3.178, 5.681, -7.707], [6.251, 0.583, -7.712], [3.11, 0.584, -7.712], [3.188, 7.651, -7.739], [0.042, 7.652, -7.729], [3.106, 2.544, -7.738], [0.025, 5.684, -7.686], [6.254, 2.542, -7.725], [3.14, 0.008, -5.901], [3.153, 8.305, -5.912], [3.15, 5.104, -5.893], [3.139, 3.21, -5.913], [-0.005, 0.008, -5.899], [0.006, 8.308, -5.907], [0.003, 5.104, -5.883], [-0.006, 3.21, -5.906], [1.573, 7.647, -4.994], [1.573, 5.681, -4.994], [1.573, 2.55, -4.994], [1.573, 0.584, -4.994], [4.718, 7.647, -4.994], [4.718, 5.681, -4.994], [4.718, 2.55, -4.994], [4.718, 0.584, -4.994], [4.718, 0.012, -3.178], [4.718, 8.314, -3.178], [4.718, 5.109, -3.178], [4.718, 3.217, -3.178], [1.573, 0.012, -3.178], [1.573, 8.314, -3.178], [1.573, 5.109, -3.178], [1.573, 3.217, -3.178], [3.145, 7.647, -2.27], [3.145, 5.681, -2.27], [3.145, 2.55, -2.27], [3.145, 0.584, -2.27], [0.0, 7.647, -2.27], [0.0, 5.681, -2.27], [0.0, 2.55, -2.27], [0.0, 0.584, -2.27], [0.0, 0.012, -0.454], [0.0, 8.314, -0.454], [0.0, 5.109, -0.454], [0.0, 3.217, -0.454], [3.145, 0.012, -0.454], [3.145, 8.314, -0.454], [3.145, 5.109, -0.454], [3.145, 3.217, -0.454], [4.718, 7.647, 0.454], [4.718, 5.681, 0.454], [4.718, 2.55, 0.454], [4.718, 0.584, 0.454], [1.573, 7.647, 0.454], [1.573, 5.681, 0.454], [1.573, 2.55, 0.454], [1.573, 0.584, 0.454], [1.573, 0.012, 2.27], [1.573, 8.314, 2.27], [1.573, 5.109, 2.27], [1.573, 3.217, 2.27], [4.718, 0.012, 2.27], [4.718, 8.314, 2.27], [4.718, 5.109, 2.27], [4.718, 3.217, 2.27], [0.0, 7.647, 3.178], [0.0, 5.681, 3.178], [0.0, 2.55, 3.178], [0.0, 0.584, 3.178], [3.145, 7.647, 3.178], [3.145, 5.681, 3.178], [3.145, 2.55, 3.178], [3.145, 0.584, 3.178], [3.145, 0.012, 4.994], [3.145, 8.314, 4.994], [3.145, 5.109, 4.994], [3.145, 3.217, 4.994], [0.0, 0.012, 4.994], [0.0, 8.314, 4.994], [0.0, 5.109, 4.994], [0.0, 3.217, 4.994], [1.57, 7.646, 5.901], [1.567, 5.685, 5.906], [1.578, 2.55, 5.892], [1.581, 0.589, 5.898], [4.714, 7.645, 5.902], [4.711, 5.682, 5.91], [4.719, 2.552, 5.898], [4.724, 0.59, 5.898], [4.75, 10.2, 7.71], [1.609, 10.197, 7.711], [4.685, 5.118, 7.737], [1.541, 5.118, 7.732], [1.6, 3.221, 7.702], [1.546, 8.308, 7.711], [4.686, 8.309, 7.713], [4.731, 3.218, 7.719], [0.034, 2.539, 8.579], [3.164, 2.539, 8.608], [0.048, 0.589, 8.6], [6.255, 7.656, 8.631], [3.193, 0.591, 8.616], [3.107, 7.654, 8.638], [6.248, 5.696, 8.636], [3.099, 5.684, 8.651], [0.114, 3.262, 10.367], [0.098, 10.22, 10.427], [6.189, 8.335, 10.43], [3.036, 8.345, 10.433], [3.19, 3.22, 10.453], [3.296, 10.228, 10.45], [6.172, 5.178, 10.482], [3.037, 5.183, 10.502], [1.747, 0.712, 11.298], [4.895, 0.657, 11.331], [4.587, 7.683, 11.394], [1.446, 7.691, 11.406], [4.575, 5.728, 11.39], [1.422, 5.712, 11.414], [4.87, 2.571, 11.403], [1.637, 2.637, 11.562], [5.7, 3.486, 12.948], [1.007, 8.629, 13.046], [4.131, 8.601, 13.048], [2.55, 3.572, 13.043], [4.273, 4.93, 13.553], [5.525, 10.016, 13.55], [1.023, 4.979, 13.568], [2.461, 10.013, 13.627], [5.746, 6.326, 13.982], [0.882, 1.183, 14.002], [2.609, 6.254, 14.111], [4.056, 1.224, 13.974], [0.963, 7.517, 14.763], [4.175, 7.474, 14.793], [5.642, 2.391, 14.785], [2.543, 2.356, 14.78], [2.567, 8.952, 15.505], [5.724, 8.975, 15.48], [4.116, 3.813, 15.49], [0.978, 3.899, 15.457], [2.692, 5.298, 16.168], [5.645, 5.364, 16.058], [4.14, 0.236, 16.003], [1.016, 0.33, 16.097], [5.612, 1.58, 16.865], [2.676, 1.616, 16.876], [1.036, 6.684, 16.811], [4.051, 6.75, 16.904], [4.168, 3.076, 17.63], [0.981, 2.874, 17.432], [5.681, 7.99, 17.513], [2.493, 8.181, 17.641], [0.787, 9.53, 18.095], [4.22, 9.494, 18.105], [2.444, 4.367, 18.203], [5.89, 4.436, 18.065], [5.633, 0.825, 18.901], [2.511, 0.455, 18.783], [1.028, 5.956, 18.832], [4.182, 5.567, 18.765], [2.748, 7.076, 19.536], [5.6, 7.095, 19.531], [3.912, 1.981, 19.532], [1.073, 2.011, 19.469], [1.033, 8.421, 19.989], [4.13, 8.632, 20.152], [2.522, 3.514, 20.242], [5.628, 3.331, 19.954], [4.215, 4.803, 20.804], [0.874, 4.788, 20.712], [5.781, 9.845, 20.772], [2.461, 9.898, 20.817], [2.527, 6.095, 21.536], [5.782, 6.167, 21.593], [4.149, 1.03, 21.53], [0.891, 1.072, 21.538]]}}, {"contact_face": "(311)", "contact_strains_percent": [0.9, -1.5], "area_angstrom2": 64.1, "formula": "Al36Ga36N112Nb36", "electron_barrier_eV": 2.07, "hole_barrier_eV": 2.12, "interface_energy_J_per_m2": 0.84, "rough_electron_barrier_at_the_opposite_face_eV": 1.97, "k_mesh": [4, 4, 1], "largest_force_eV_per_angstrom": 0.138, "relaxation_settled": false, "thickest_mixed_layer_angstrom": 0.0, "contact_atoms": 76, "contact_atoms_over_3.6_angstrom_from_the_semiconductors": 48, "structure_from_the_learned_potential": {"lattice_angstrom": [[6.291, 0.0, 0.0], [0.0, 10.195, 0.0], [3.109, 2.059, 37.606]], "species": ["N", "N", "N", "N", "Nb", "Nb", "Nb", "Nb", "N", "N", "N", "N", "Nb", "Nb", "Nb", "Nb", "N", "N", "N", "N", "N", "N", "N", "N", "Al", "Al", "Al", "Al", "Ga", "Ga", "Ga", "Ga", "N", "N", "N", "N", "N", "N", "N", "N", "Al", "Al", "Al", "Al", "N", "N", "N", "N", "Ga", "Ga", "Ga", "Ga", "Al", "N", "Al", "N", "Al", "N", "Al", "N", "Ga", "N", "Ga", "N", "Ga", "N", "Ga", "N", "Al", "N", "Al", "N", "Al", "N", "Al", "N", "Ga", "N", "Ga", "N", "Ga", "N", "Ga", "N", "Al", "N", "Al", "N", "Al", "N", "Al", "N", "Ga", "N", "Ga", "N", "Ga", "N", "Ga", "N", "Al", "N", "Al", "N", "Al", "N", "Al", "N", "Ga", "N", "Ga", "N", "Ga", "N", "Ga", "N", "Al", "N", "Al", "N", "Al", "N", "Al", "N", "Ga", "N", "Ga", "N", "Ga", "N", "Ga", "N", "Al", "Al", "Al", "Al", "N", "N", "N", "N", "Ga", "Ga", "Ga", "Ga", "N", "N", "N", "N", "N", "N", "N", "N", "Al", "Al", "Al", "Al", "Ga", "Ga", "Ga", "Ga", "N", "N", "N", "N", "N", "N", "N", "N", "Nb", "Nb", "Nb", "Nb", "N", "N", "N", "N", "Nb", "Nb", "Nb", "Nb", "N", "N", "N", "N", "Nb", "Nb", "Nb", "Nb", "N", "N", "N", "N", "Nb", "Nb", "Nb", "Nb", "N", "N", "N", "N", "Nb", "Nb", "Nb", "Nb", "N", "N", "N", "N", "Nb", "Nb", "Nb", "Nb", "N", "N", "N", "N", "Nb", "Nb", "Nb", "Nb"], "cartesian_positions_angstrom": [[2.368, 1.413, -15.438], [5.511, 1.25, -15.371], [3.925, 6.344, -15.339], [0.795, 6.533, -15.374], [2.307, 4.992, -14.751], [5.6, 4.952, -14.764], [3.847, 10.046, -14.735], [0.851, 10.096, -14.758], [5.476, 8.756, -14.168], [3.963, 3.66, -14.167], [2.282, 8.741, -14.091], [0.87, 3.648, -14.088], [2.467, 2.372, -13.336], [5.627, 2.381, -13.481], [3.82, 7.479, -13.456], [0.676, 7.46, -13.33], [0.771, 0.942, -12.978], [3.861, 0.939, -12.972], [2.374, 6.045, -12.965], [5.575, 6.04, -12.963], [2.946, 3.235, -11.495], [0.195, 8.333, -11.485], [6.098, 3.221, -11.483], [3.338, 8.318, -11.478], [2.927, 5.151, -11.35], [6.078, 5.12, -11.341], [0.22, 10.246, -11.351], [3.358, 10.218, -11.338], [1.425, 2.562, -10.464], [4.605, 2.554, -10.474], [1.716, 7.657, -10.46], [4.833, 7.65, -10.467], [1.747, 0.591, -10.402], [1.399, 5.688, -10.398], [4.893, 0.584, -10.414], [4.544, 5.681, -10.409], [1.52, 3.208, -8.66], [4.663, 3.206, -8.664], [1.623, 8.306, -8.657], [4.77, 8.304, -8.659], [1.506, 5.106, -8.6], [1.64, 10.204, -8.601], [4.651, 5.103, -8.604], [4.786, 10.202, -8.605], [6.238, 5.677, -7.707], [3.198, 0.58, -7.708], [3.094, 5.678, -7.708], [0.051, 0.581, -7.709], [0.034, 7.638, -7.724], [6.252, 2.542, -7.723], [3.11, 2.54, -7.726], [3.182, 7.639, -7.722], [3.155, 0.008, -5.89], [3.152, 8.309, -5.916], [3.138, 5.105, -5.89], [3.139, 3.21, -5.918], [0.009, 0.008, -5.891], [0.006, 8.308, -5.916], [-0.008, 5.106, -5.89], [-0.007, 3.211, -5.917], [1.573, 7.647, -4.994], [1.573, 5.681, -4.994], [1.573, 2.55, -4.994], [1.573, 0.584, -4.994], [4.718, 7.647, -4.994], [4.718, 5.681, -4.994], [4.718, 2.55, -4.994], [4.718, 0.584, -4.994], [4.718, 0.012, -3.178], [4.718, 8.314, -3.178], [4.718, 5.109, -3.178], [4.718, 3.217, -3.178], [1.573, 0.012, -3.178], [1.573, 8.314, -3.178], [1.573, 5.109, -3.178], [1.573, 3.217, -3.178], [3.145, 7.647, -2.27], [3.145, 5.681, -2.27], [3.145, 2.55, -2.27], [3.145, 0.584, -2.27], [0.0, 7.647, -2.27], [0.0, 5.681, -2.27], [0.0, 2.55, -2.27], [0.0, 0.584, -2.27], [0.0, 0.012, -0.454], [0.0, 8.314, -0.454], [0.0, 5.109, -0.454], [0.0, 3.217, -0.454], [3.145, 0.012, -0.454], [3.145, 8.314, -0.454], [3.145, 5.109, -0.454], [3.145, 3.217, -0.454], [4.718, 7.647, 0.454], [4.718, 5.681, 0.454], [4.718, 2.55, 0.454], [4.718, 0.584, 0.454], [1.573, 7.647, 0.454], [1.573, 5.681, 0.454], [1.573, 2.55, 0.454], [1.573, 0.584, 0.454], [1.573, 0.012, 2.27], [1.573, 8.314, 2.27], [1.573, 5.109, 2.27], [1.573, 3.217, 2.27], [4.718, 0.012, 2.27], [4.718, 8.314, 2.27], [4.718, 5.109, 2.27], [4.718, 3.217, 2.27], [0.0, 7.647, 3.178], [0.0, 5.681, 3.178], [0.0, 2.55, 3.178], [0.0, 0.584, 3.178], [3.145, 7.647, 3.178], [3.145, 5.681, 3.178], [3.145, 2.55, 3.178], [3.145, 0.584, 3.178], [3.145, 0.012, 4.994], [3.145, 8.314, 4.994], [3.145, 5.109, 4.994], [3.145, 3.217, 4.994], [0.0, 0.012, 4.994], [0.0, 8.314, 4.994], [0.0, 5.109, 4.994], [0.0, 3.217, 4.994], [1.569, 7.648, 5.888], [1.581, 5.685, 5.912], [1.577, 2.55, 5.888], [1.564, 0.587, 5.913], [4.714, 7.648, 5.887], [4.726, 5.685, 5.91], [4.723, 2.55, 5.887], [4.709, 0.587, 5.911], [1.521, 10.204, 7.719], [1.627, 5.107, 7.718], [4.666, 10.206, 7.716], [4.773, 5.108, 7.713], [4.766, 3.214, 7.716], [1.525, 8.31, 7.717], [4.671, 8.312, 7.715], [1.621, 3.213, 7.718], [3.198, 2.54, 8.596], [0.051, 2.543, 8.598], [3.096, 7.642, 8.597], [6.239, 7.638, 8.595], [3.082, 0.583, 8.647], [6.228, 0.583, 8.645], [0.062, 5.679, 8.645], [3.21, 5.681, 8.643], [2.989, 8.319, 10.43], [6.125, 8.317, 10.426], [3.311, 3.218, 10.43], [0.156, 3.22, 10.432], [2.978, 10.198, 10.462], [3.352, 5.095, 10.448], [6.09, 10.194, 10.453], [0.173, 5.099, 10.457], [4.879, 2.517, 11.289], [1.736, 2.559, 11.279], [4.559, 7.626, 11.293], [1.41, 7.663, 11.277], [4.501, 0.569, 11.382], [1.343, 0.569, 11.382], [1.805, 5.663, 11.373], [4.94, 5.666, 11.383], [3.868, 7.426, 13.106], [2.367, 2.364, 13.112], [5.577, 2.334, 13.111], [0.787, 7.455, 13.101], [2.302, 6.013, 13.389], [5.418, 6.05, 13.539], [4.023, 0.952, 13.564], [0.864, 0.92, 13.417], [0.759, 4.76, 14.118], [5.572, 9.823, 14.182], [3.88, 4.733, 14.199], [2.402, 9.85, 14.109], [3.875, 8.544, 14.829], [2.278, 3.441, 14.804], [5.566, 3.45, 14.796], [0.868, 8.546, 14.799], [2.352, 6.967, 15.425], [5.554, 7.151, 15.411], [0.782, 1.889, 15.49], [3.893, 2.045, 15.437], [4.043, 5.767, 16.181], [0.693, 5.662, 16.203], [2.453, 0.539, 16.203], [5.374, 0.605, 16.166], [0.721, 9.46, 16.917], [4.027, 9.315, 16.914], [5.384, 4.21, 16.845], [2.446, 4.413, 16.864], [2.367, 8.042, 17.36], [5.557, 7.841, 17.476], [0.823, 3.029, 17.429], [3.83, 2.779, 17.491], [5.574, 1.594, 18.156], [2.181, 1.505, 18.227], [3.872, 6.624, 18.268], [0.938, 6.648, 18.227], [0.683, 0.087, 18.98], [3.905, 0.246, 18.747], [5.591, 5.274, 18.685], [2.345, 5.123, 18.926], [4.071, 3.862, 19.436], [0.679, 3.754, 19.504], [2.396, 8.922, 19.405], [5.331, 8.919, 19.44], [5.422, 2.342, 20.242], [2.431, 2.58, 20.18], [3.921, 7.52, 20.32], [0.7, 7.71, 20.202], [2.249, 6.25, 20.763], [5.549, 6.082, 20.755], [0.858, 1.161, 20.823], [3.809, 0.941, 20.813], [3.812, 4.814, 21.478], [0.908, 4.753, 21.484], [2.194, 9.803, 21.482], [5.566, 9.893, 21.481]]}, "structure_relaxed_in_r2scan": {"lattice_angstrom": [[6.291, 0.0, 0.0], [0.0, 10.195, 0.0], [3.149, 2.054, 37.583]], "species": ["N", "N", "N", "N", "Nb", "Nb", "Nb", "Nb", "N", "N", "N", "N", "Nb", "Nb", "Nb", "Nb", "N", "N", "N", "N", "N", "N", "N", "N", "Al", "Al", "Al", "Al", "Ga", "Ga", "Ga", "Ga", "N", "N", "N", "N", "N", "N", "N", "N", "Al", "Al", "Al", "Al", "N", "N", "N", "N", "Ga", "Ga", "Ga", "Ga", "Al", "N", "Al", "N", "Al", "N", "Al", "N", "Ga", "N", "Ga", "N", "Ga", "N", "Ga", "N", "Al", "N", "Al", "N", "Al", "N", "Al", "N", "Ga", "N", "Ga", "N", "Ga", "N", "Ga", "N", "Al", "N", "Al", "N", "Al", "N", "Al", "N", "Ga", "N", "Ga", "N", "Ga", "N", "Ga", "N", "Al", "N", "Al", "N", "Al", "N", "Al", "N", "Ga", "N", "Ga", "N", "Ga", "N", "Ga", "N", "Al", "N", "Al", "N", "Al", "N", "Al", "N", "Ga", "N", "Ga", "N", "Ga", "N", "Ga", "N", "Al", "Al", "Al", "Al", "N", "N", "N", "N", "Ga", "Ga", "Ga", "Ga", "N", "N", "N", "N", "N", "N", "N", "N", "Al", "Al", "Al", "Al", "Ga", "Ga", "Ga", "Ga", "N", "N", "N", "N", "N", "N", "N", "N", "Nb", "Nb", "Nb", "Nb", "N", "N", "N", "N", "Nb", "Nb", "Nb", "Nb", "N", "N", "N", "N", "Nb", "Nb", "Nb", "Nb", "N", "N", "N", "N", "Nb", "Nb", "Nb", "Nb", "N", "N", "N", "N", "Nb", "Nb", "Nb", "Nb", "N", "N", "N", "N", "Nb", "Nb", "Nb", "Nb", "N", "N", "N", "N", "Nb", "Nb", "Nb", "Nb"], "cartesian_positions_angstrom": [[2.353, 1.359, -15.425], [5.477, 1.276, -15.443], [3.954, 6.354, -15.432], [0.785, 6.475, -15.429], [2.36, 4.968, -14.741], [5.578, 4.941, -14.701], [3.857, 10.033, -14.703], [0.833, 10.092, -14.72], [5.452, 8.752, -14.162], [4.01, 3.696, -14.07], [2.252, 8.852, -13.903], [0.903, 3.746, -13.929], [2.494, 2.397, -13.434], [5.677, 2.412, -13.474], [3.75, 7.508, -13.45], [0.684, 7.474, -13.433], [0.714, 0.936, -12.958], [3.852, 0.941, -12.964], [2.418, 6.05, -12.956], [5.596, 6.04, -12.962], [2.942, 3.236, -11.475], [0.203, 8.331, -11.492], [6.086, 3.237, -11.445], [3.355, 8.336, -11.44], [2.939, 5.14, -11.336], [6.088, 5.134, -11.338], [0.208, 10.239, -11.336], [3.348, 10.235, -11.337], [1.421, 2.569, -10.482], [4.577, 2.563, -10.485], [1.722, 7.668, -10.48], [4.864, 7.657, -10.483], [1.738, 0.603, -10.393], [1.408, 5.703, -10.395], [4.884, 0.597, -10.401], [4.552, 5.694, -10.399], [1.521, 3.22, -8.653], [4.664, 3.214, -8.653], [1.622, 8.318, -8.654], [4.774, 8.311, -8.653], [1.509, 5.116, -8.605], [1.637, 10.215, -8.603], [4.653, 5.111, -8.606], [4.784, 10.209, -8.608], [6.24, 5.684, -7.7], [3.199, 0.588, -7.7], [3.096, 5.687, -7.7], [0.048, 0.588, -7.698], [0.039, 7.644, -7.73], [6.252, 2.549, -7.733], [3.106, 2.548, -7.732], [3.184, 7.646, -7.734], [3.154, 0.008, -5.895], [3.152, 8.307, -5.912], [3.138, 5.105, -5.895], [3.139, 3.209, -5.911], [0.008, 0.007, -5.894], [0.007, 8.306, -5.911], [-0.008, 5.105, -5.895], [-0.006, 3.209, -5.912], [1.573, 7.647, -4.994], [1.573, 5.681, -4.994], [1.573, 2.55, -4.994], [1.573, 0.584, -4.994], [4.718, 7.647, -4.994], [4.718, 5.681, -4.994], [4.718, 2.55, -4.994], [4.718, 0.584, -4.994], [4.718, 0.012, -3.178], [4.718, 8.314, -3.178], [4.718, 5.109, -3.178], [4.718, 3.217, -3.178], [1.573, 0.012, -3.178], [1.573, 8.314, -3.178], [1.573, 5.109, -3.178], [1.573, 3.217, -3.178], [3.145, 7.647, -2.27], [3.145, 5.681, -2.27], [3.145, 2.55, -2.27], [3.145, 0.584, -2.27], [0.0, 7.647, -2.27], [0.0, 5.681, -2.27], [0.0, 2.55, -2.27], [0.0, 0.584, -2.27], [0.0, 0.012, -0.454], [0.0, 8.314, -0.454], [0.0, 5.109, -0.454], [0.0, 3.217, -0.454], [3.145, 0.012, -0.454], [3.145, 8.314, -0.454], [3.145, 5.109, -0.454], [3.145, 3.217, -0.454], [4.718, 7.647, 0.454], [4.718, 5.681, 0.454], [4.718, 2.55, 0.454], [4.718, 0.584, 0.454], [1.573, 7.647, 0.454], [1.573, 5.681, 0.454], [1.573, 2.55, 0.454], [1.573, 0.584, 0.454], [1.573, 0.012, 2.27], [1.573, 8.314, 2.27], [1.573, 5.109, 2.27], [1.573, 3.217, 2.27], [4.718, 0.012, 2.27], [4.718, 8.314, 2.27], [4.718, 5.109, 2.27], [4.718, 3.217, 2.27], [0.0, 7.647, 3.178], [0.0, 5.681, 3.178], [0.0, 2.55, 3.178], [0.0, 0.584, 3.178], [3.145, 7.647, 3.178], [3.145, 5.681, 3.178], [3.145, 2.55, 3.178], [3.145, 0.584, 3.178], [3.145, 0.012, 4.994], [3.145, 8.314, 4.994], [3.145, 5.109, 4.994], [3.145, 3.217, 4.994], [0.0, 0.012, 4.994], [0.0, 8.314, 4.994], [0.0, 5.109, 4.994], [0.0, 3.217, 4.994], [1.568, 7.648, 5.898], [1.582, 5.687, 5.902], [1.577, 2.55, 5.898], [1.564, 0.589, 5.902], [4.713, 7.646, 5.896], [4.727, 5.684, 5.904], [4.723, 2.548, 5.896], [4.709, 0.587, 5.904], [1.517, 10.209, 7.722], [1.627, 5.111, 7.722], [4.664, 10.208, 7.724], [4.772, 5.11, 7.724], [4.765, 3.215, 7.71], [1.526, 8.314, 7.713], [4.67, 8.312, 7.71], [1.62, 3.216, 7.712], [3.195, 2.541, 8.605], [0.049, 2.544, 8.608], [3.096, 7.641, 8.608], [6.24, 7.641, 8.605], [3.08, 0.585, 8.633], [6.226, 0.589, 8.634], [0.066, 5.685, 8.632], [3.208, 5.684, 8.633], [2.99, 8.325, 10.422], [6.133, 8.327, 10.418], [3.302, 3.226, 10.419], [0.154, 3.229, 10.423], [2.958, 10.203, 10.473], [3.34, 5.102, 10.47], [6.096, 10.203, 10.471], [0.186, 5.106, 10.472], [4.87, 2.521, 11.277], [1.728, 2.536, 11.271], [4.566, 7.619, 11.275], [1.414, 7.633, 11.271], [4.495, 0.584, 11.352], [1.347, 0.59, 11.354], [1.8, 5.688, 11.354], [4.939, 5.682, 11.347], [3.904, 7.442, 13.096], [2.383, 2.354, 13.095], [5.53, 2.346, 13.099], [0.76, 7.452, 13.093], [2.261, 6.051, 13.514], [5.416, 6.028, 13.557], [4.015, 0.936, 13.564], [0.895, 0.952, 13.518], [0.743, 4.692, 14.001], [5.551, 9.784, 14.031], [3.886, 4.688, 14.016], [2.4, 9.778, 13.983], [3.923, 8.583, 14.748], [2.369, 3.499, 14.762], [5.498, 3.479, 14.748], [0.786, 8.588, 14.757], [2.353, 7.055, 15.456], [5.534, 7.118, 15.517], [0.786, 1.963, 15.463], [3.9, 2.021, 15.521], [3.983, 5.674, 16.06], [0.761, 5.573, 16.115], [2.374, 0.489, 16.097], [5.45, 0.563, 16.078], [0.711, 9.397, 16.878], [4.032, 9.364, 16.885], [5.379, 4.26, 16.88], [2.448, 4.291, 16.873], [2.369, 8.087, 17.399], [5.567, 7.927, 17.667], [0.766, 3.002, 17.384], [3.867, 2.808, 17.657], [5.592, 1.487, 18.138], [2.154, 1.477, 18.099], [3.85, 6.586, 18.131], [0.983, 6.569, 18.098], [0.747, 0.019, 18.92], [3.859, 0.309, 18.774], [5.576, 5.383, 18.735], [2.42, 5.095, 18.902], [4.099, 3.949, 19.564], [0.703, 3.845, 19.429], [2.469, 8.912, 19.403], [5.362, 9.06, 19.58], [5.45, 2.417, 20.124], [2.423, 2.555, 20.03], [4.03, 7.506, 20.123], [0.746, 7.635, 20.038], [2.338, 6.246, 20.754], [5.554, 6.131, 20.792], [0.808, 1.19, 20.759], [3.895, 1.037, 20.829], [3.874, 4.861, 21.613], [0.866, 4.797, 21.467], [2.189, 9.86, 21.375], [5.579, 9.963, 21.64]]}}], "notes_on_the_results": {"notes": ["the relaxation of cell 2 stopped before it had settled, so those values aren't a fully relaxed interface's", "at this strain the contact's ideal crystal is unstable, and distorts in the cell as it does in the bulk; the interface energy is rough, since a thin film needn't distort just as that bulk does, and each 0.03 eV an atom between them is worth about 0.3 J/m², or 34% of the interface energy", "the search could add or remove atoms at the chemical potentials given, as if from a reservoir, and the interface energy includes what that gained; had the two crystals been their only source, with pure elements left over or the alloy's proportions shifted, the same cells would give 1.19 J/m², or less if those elements reacted in turn"]}, "run_times": ["structure search with the learned potential PET-MAD, 4 runs (117 to 220 atoms): 595 to 1,076 s each on 16 vCPUs (AMD EPYC).", "r²SCAN relaxation in our DFT code, 2 runs (220 atoms): 681 to 808 s each on 16 vCPUs (AMD EPYC).", "r²SCAN single point in our DFT code (220 atoms): 1,056 s on 16 vCPUs (AMD EPYC).", "r²SCAN single point in our DFT code (220 atoms): 312 s on 16 vCPUs (AMD EPYC).", "r²SCAN single points of the bulk references in our DFT code (2 atoms): 8 s on 16 vCPUs (Intel Xeon).", "relaxation of the strained bulk contact with the learned potential PET-MAD, 2 runs (2 atoms): 14 s each on 4 vCPUs (AMD EPYC).", "relaxations of a shaken bulk supercell with the learned potential PET-MAD, 2 runs (48 atoms): 39 to 47 s each on 16 vCPUs (AMD EPYC, Intel Xeon).", "r²SCAN relaxation of a bulk supercell of the contact in our DFT code, 2 runs (48 atoms): 149 to 247 s each on 16 vCPUs (Intel Xeon).", "r²SCAN single point of a bulk supercell of the contact in our DFT code, 4 runs (48 atoms): 20 to 87 s each on 16 vCPUs (Intel Xeon)."]}